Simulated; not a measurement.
{"formula": "KAgHfSeS2", "space_group": "P2_1/m", "property": "relaxed structure and formation energy", "method": {"name": "r²SCAN", "program": "dft", "known_error": "On compounds other than oxides and halides in our tests, it missed measured formation enthalpies by 0.06 eV per atom and volumes by 1.6% on average. Its competing phases and elements may have used any of our builds. Put on one zero, their energies agreed within 0.13 meV per atom in nine of ten, but about one magnetic run in fifty ended in another state."}, "notes": ["A learned potential took the relaxation's first steps, and DFT finished it. No distortion of lower symmetry was looked for, except any that an order of spins or orbitals brings, so the crystal may be unstable against one.", "The values with spin–orbit coupling rest on a further run, with no atom moved. All the others leave it out.", "The hull is built from a list of measured and predicted phases of these elements, in the same method. Most of those were relaxed by a learned potential and then loosely by DFT, which in a few left the potential's cell as it was.", "In our tests the cohesive energies of 22 transition metals missed by 0.4 eV per atom on average, and a compound carries its elements' errors in proportion.", "A label such as S1 counts that element's sites, in the structure's order.", "Our list of phases has no other structure of this formula, so none was compared.", "r²SCAN puts Cu's and Ag's filled d levels too high, so such a compound's gap is typically 0.6 to 1.1 eV too narrow, and can close."], "values": {"formation_energy_eV_per_atom": -1.35, "energy_above_hull_meV_per_atom": 9, "cohesive_energy_eV_per_atom": 4.44, "band_gap_eV": 0.72, "gap_is_direct": false, "least_direct_gap_eV": 0.76, "density_g_per_cm3": 5.38, "volume_Å3_per_atom": 24.09, "magnetic_order": "none", "formation_energy_with_spin_orbit_eV_per_atom": -1.348, "band_gap_with_spin_orbit_eV": 0.71, "least_direct_gap_with_spin_orbit_eV": 0.75, "dimensions_of_bonding": 3, "is_polar": false, "nearest_neighbours_Å": {"Ag–S": 2.49, "Hf–S": 2.59, "Hf–Se": 2.64, "K–S": 3.2}, "neighbours": {"K": "5 S (2 at 3.20, 2 at 3.39 and 1 at 3.46 Å), 3 Se (2 at 3.42 and 1 at 3.91 Å), 2 Ag at 3.70 Å and 2 K at 3.84 Å", "Ag": "1 S at 2.49 Å, 3 Se (2 at 2.69 and 1 at 2.80 Å), 2 Ag at 2.77 Å and 2 Hf at 3.19 Å [AgSSe₃ tetrahedron, angles 91 to 119°]", "Hf": "5 S (2 at 2.59, 1 at 2.60 and 2 at 2.61 Å), 1 Se at 2.64 Å and 2 Ag at 3.19 Å [HfS₅Se octahedron, angles 82 to 104°]", "Se": "1 Hf at 2.64 Å, 3 Ag (2 at 2.69 and 1 at 2.80 Å) and 3 K (2 at 3.42 and 1 at 3.91 Å)", "S1": "1 Ag at 2.49 Å, 2 Hf at 2.59 Å and 3 K (2 at 3.39 and 1 at 3.46 Å)", "S2": "3 Hf (1 at 2.60 and 2 at 2.61 Å) and 2 K at 3.20 Å"}, "shortest_distances_of_other_pairs_Å": {"Hf–Hf": 3.84}, "lowest_mixture_of_other_formulas": [{"formula": "K2Hf3S7", "space_group": "P-1", "share_of_atoms": 0.571, "formation_energy_eV_per_atom": -1.81, "structure_is_from": "our own calculations"}, {"formula": "KAg3Se2", "space_group": "C2/m", "share_of_atoms": 0.286, "formation_energy_eV_per_atom": -0.513, "structure_is_from": "the Materials Project"}, {"formula": "KAgHfSe3", "space_group": "Pnma", "share_of_atoms": 0.143, "formation_energy_eV_per_atom": -1.249, "structure_is_from": "OQMD"}], "energy_above_that_mixture_meV_per_atom": 9}, "structure": {"cell": {"a": 8.288, "b": 3.843, "c": 9.591, "beta": 108.88}, "sites": [["K", "2e", 0.2283, 0.25, 0.256], ["Ag", "2e", 0.0708, 0.25, 0.6062], ["Hf", "2e", 0.6799, 0.25, 0.1536], ["Se", "2e", 0.7246, 0.25, 0.4388], ["S", "2e", 0.1254, 0.25, 0.8768], ["S", "2e", 0.5407, 0.25, 0.8685]], "relaxed_in": "r²SCAN", "before_relaxation": {"source": "a calculated one from the Open Quantum Materials Database", "space_group": "P2_1/m", "cell": {"a": 8.176, "b": 3.849, "c": 9.865, "beta": 109.83}, "sites": [["K", "2e", 0.2432, 0.25, 0.2678], ["Ag", "2e", 0.0702, 0.25, 0.6084], ["Hf", "2e", 0.6828, 0.25, 0.1527], ["Se", "2e", 0.7177, 0.25, 0.4311], ["S", "2e", 0.1169, 0.25, 0.8716], ["S", "2e", 0.5436, 0.25, 0.874]]}}, "notes_on_the_results": {"notes": ["Through its 3 Se and 1 S, Ag shares edges with 2 Ag and 2 Hf, and corners with 2 Ag (Ag–Se–Ag 91°) and 1 Hf. Through its 1 Se and 5 S, Hf shares edges with 2 Ag and 4 Hf, and a corner with 1 Ag. That count leaves out K.", "The formation energy is relative to bcc K, fcc Ag, hcp Hf, trigonal Se and orthorhombic S₈.", "No moments survive from a start with parallel spins.", "The band gap is indirect, from Γ to the zone-boundary point k = (0, 0, 0.5). The least direct gap lies at Γ. Here k is in the reciprocal axes of the conventional cell."]}, "run_times": {"relaxation_and_ground_state": ["The learned potential PET-MAD, first guess at the structure, which DFT may not use (12 atoms): 16 s on 4 vCPUs (AMD EPYC).", "r²SCAN single point, 4 runs (12 atoms): from 15 s (140 k-points) to 21 s (36 k-points, spin-polarised) on 4 vCPUs, summing to 68 s.", "r²SCAN relaxation (12 atoms, 60 k-points, 6 steps): 13 s on 16 vCPUs (AMD EPYC).", "r²SCAN single point with band energies (12 atoms, 80 k-points, bands at 140 k-points): 16 s on 16 vCPUs (AMD EPYC).", "r²SCAN single point with band energies (12 atoms, 80 k-points, bands at 30 k-points): 13 s on 4 vCPUs (AMD EPYC).", "r²SCAN+SOC single point with band energies (12 atoms, 48 k-points, bands at 13 k-points): 14 s on 16 vCPUs (AMD EPYC).", "Together these used 18 vCPU-minutes."]}}